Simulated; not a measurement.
{"formula": "C14H14MnN10", "space_group": "P2_1/c", "property": "Bader charges", "method": {"name": "r²SCAN+rVV10, with Bader's analysis of the density", "program": "our DFT code", "known_error": "In our tests on over 100 crystals, our DFT code's and VASP's mean charges of an element differed by 0.01 e in the median, and by about 0.3 e at most, in perchlorates, where our DFT code's match a calculation with all the electrons."}, "notes": ["Sites are numbered by element in the order of the structure's list, and are given only where an element's atoms differ by 0.05 e or more.", "A Bader charge is not an oxidation state: in a salt it's usually smaller, and in an alloy it also counts how the atoms share the space.", "Our own script averages the atoms' charges, and gives any maximum of the density on a bond between two like atoms of a non-metal or metalloid to those atoms.", "The remaining notes are on the crystal's structure and ground state.", "r²SCAN makes azides too stable beside N₂. So an azide can seem stable though the real one would release energy by giving off N₂.", "Without a U, the gap in r²SCAN+rVV10 of a compound with moments on an open d shell can be several times too narrow.", "r²SCAN+rVV10 can choose the wrong magnetic order, or give one to a crystal that really has none."], "caution": "The crystal's structure or ground state is in some doubt; see the notes after the results.", "structure": {"cell": {"a": 12.045, "b": 8.466, "c": 7.835, "beta": 101.79}, "sites": [["Mn", "2a", 0, 0, 0], ["C", "4e", 0.1325, 0.1781, 0.5375], ["C", "4e", 0.2095, 0.0654, 0.6166], ["C", "4e", 0.2443, 0.1198, 0.1709], ["C", "4e", 0.3079, 0.1135, 0.7317], ["C", "4e", 0.3254, 0.2235, 0.2552], ["C", "4e", 0.3732, 0.6733, 0.2802], ["C", "4e", 0.388, 0.5026, 0.328], ["N", "4e", 0.0502, 0.5949, 0.758], ["N", "4e", 0.0806, 0.7126, 0.8313], ["N", "4e", 0.1115, 0.6722, 0.4112], ["N", "4e", 0.1475, 0.167, 0.0656], ["N", "4e", 0.4645, 0.055, 0.9534], ["H", "4e", 0.0555, 0.1421, 0.4486], ["H", "4e", 0.1905, 0.5583, 0.0916], ["H", "4e", 0.2548, -0.0069, 0.1875], ["H", "4e", 0.2943, 0.7158, 0.3134], ["H", "4e", 0.3649, 0.6901, 0.1399], ["H", "4e", 0.4015, 0.1803, 0.3406], ["H", "4e", 0.4442, 0.7423, 0.3498]], "relaxed_in": "r²SCAN+rVV10", "starting_structure": "a measured one from the Crystallography Open Database"}, "values": {"mean_charges_e": {"Mn": 1.56, "C": 0.24, "N": -0.6, "H": 0.07}, "charges_of_unlike_sites_e": {"C1": 0.56, "C2": -0.01, "C3": 0.53, "C4": -0.01, "C5": 0.0, "C6": -0.05, "C7": 0.69, "N1": -0.29, "N2": -0.23, "N3": -0.3, "N4": -1.35, "N5": -0.81, "H1": 0.09, "H2": 0.08, "H3": 0.08, "H4": 0.06, "H5": 0.04, "H6": 0.08, "H7": 0.07}, "mean_basin_volumes_Å3": {"Mn": 9.8, "C": 9.9, "N": 13.9, "H": 6.4}}, "ground_state": {"method": "r²SCAN+rVV10", "program": "our DFT code", "energy_above_hull_meV_per_atom": 280, "magnetic_order": "antiferromagnetic"}, "notes_on_the_results": {"notes": ["The basins leave out 4% of the cell, where the density is under 0.001 electrons per bohr³.", "The remaining notes are on the crystal's structure and ground state.", "Its volume ends 8% smaller than in the measured structure from which it began."]}, "run_times": {"this_property": ["Our DFT code, r²SCAN+rVV10 single point with Bader charges (78 atoms, 60 k-points, spin-polarised): 2.6 min on 16 vCPUs (AMD EPYC)."]}}